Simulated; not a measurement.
{"formula": "K3Np2PuS6", "space_group": "C2/m", "property": "electric field gradients and quadrupole couplings", "method": {"name": "r²SCAN+rVV10", "program": "dft", "known_error": "In our tests on 74 crystals, none a known magnet or with a U, 83 quadrupole couplings lay typically 10% from the measured ones, but small ones can be far off, and in four salts with nearly degenerate d orbitals Fe's Mössbauer splittings were mostly 1.6 to 3 times too large."}, "notes": ["The gradients are for atoms at rest. Vzz is the tensor's principal value of largest size. A coupling is the size of eQVzz/h, for the isotope's tabulated quadrupole moment Q (Stone, IAEA, INDC(NDS)-0833, 2021). A site's number counts its element's sites in the structure's order.", "Spin–orbit coupling is left out, which can move the gradients at and beside Np and Pu. In our tests it moved some heavy elements' by next to nothing, and Bi's in Bi₂Se₃ by over half.", "The gradients are those of the magnetic state, whose order, uneven filling of the orbitals or slight distortion can give a site a gradient or an asymmetry that the structure's symmetry forbids. Where it makes a site's atoms differ, the largest is given. An NQR line leaves out the hyperfine field of that order, which would split it.", "The remaining notes are on the crystal's structure and ground state.", "A partly filled 5f shell has several states in r²SCAN, and a calculation can end in one that is up to 0.1 eV per atom above the lowest, with another gap and another ranking of the magnetic orders.", "The ground state's moments on neptunium and plutonium are the spins alone, without the orbital moments that spin–orbit coupling brings. The real moments on neptunium and plutonium, and their order, may be quite different, or they may vanish.", "r²SCAN puts the filled 5f levels of neptunium and plutonium too high and the empty ones too low, so the real gap may be much wider than r²SCAN's.", "With spin–orbit coupling a gap in r²SCAN+rVV10 is usually too narrow, so it needn't be nearer the real one than the gap without.", "r²SCAN+rVV10 can choose the wrong magnetic order, or give one to a crystal that really has none."], "caution": "Some of these results are doubtful; see the notes after them.", "structure": {"cell": {"a": 7.175, "b": 12.407, "c": 7.635, "beta": 108.3}, "sites": [["K", "2a", 0, 0, 0], ["K", "4g", 0, 0.3333, 0], ["Np", "4h", 0, 0.1665, 0.5], ["Pu", "2d", 0, 0.5, 0.5], ["S", "4i", 0.2358, 0, 0.7076], ["S", "8j", 0.2353, 0.3335, 0.7072]], "relaxed_in": "r²SCAN+rVV10", "starting_structure": "a calculated one from the Alexandria database"}, "values": {"sites": {"K1": {"Vzz_1e21_V_per_m2": -1.51, "asymmetry": 0.03, "Vzz_axis": "at 48° to its shortest bond (to S)", "isotope": "39K", "quadrupole_coupling_size_MHz": 2.2, "highest_NQR_line_MHz": 1.1}, "K2": {"Vzz_1e21_V_per_m2": -1.49, "asymmetry": 0.02, "Vzz_axis": "at 48° to its shortest bond (to S)", "isotope": "39K", "quadrupole_coupling_size_MHz": 2.17, "highest_NQR_line_MHz": 1.09}, "Np": {"Vzz_1e21_V_per_m2": null}, "Pu": {"Vzz_1e21_V_per_m2": null}, "S1": {"Vzz_1e21_V_per_m2": 0.73, "asymmetry": 0.8, "isotope": "33S", "quadrupole_coupling_size_MHz": 1.23, "highest_NQR_line_MHz": 0.675}, "S2": {"Vzz_1e21_V_per_m2": 0.38, "asymmetry": 0.84, "isotope": "33S", "quadrupole_coupling_size_MHz": 0.646, "highest_NQR_line_MHz": 0.359}}}, "ground_state": {"method": "r²SCAN+rVV10", "program": "dft", "energy_above_hull_meV_per_atom": 0, "magnetic_order": "ferromagnetic", "kind_of_order_is_decided_in_this_method": false}, "notes_on_the_results": {"notes": ["In 10²¹ V/m², Vzz comes out as +16.1 (asymmetry 0.03) at Np and +9.02 (asymmetry 0.41) at Pu. That isn't given as a value, since the f shell may be partly filled, and this calculation can't be relied on for which of its orbitals are filled.", "Where the asymmetry is near 1, Vzz's sign and axis say little.", "The remaining notes are on the crystal's structure and ground state.", "The magnetic order is undecided, since the lowest states are too close to rank with confidence."]}, "run_times": {"this_property": ["r²SCAN+rVV10 single point with electric field gradients (12 atoms, 162 k-points, spin-polarised): 6.8 min on 16 vCPUs (Intel Xeon)."]}}